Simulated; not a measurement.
{"formula": "SrAs2O4", "space_group": "C2/m", "property": "refractive index and optical absorption", "method": {"name": "r²SCAN+rVV10 by independent particles, moved to HSE06's gap, without excitons, local fields, phonons or spin–orbit coupling", "program": "dft", "known_error": "In our tests on 54 crystals with direct gaps over 1.2 eV, it missed the refractive index measured below the gap by 3% on average, while Abbe numbers were about a quarter too high, and absorption near the edge was often only half the measured."}, "notes": ["Local fields would lower the index and the absorption most for light polarised perpendicular to its layers. In our tests on four layered semiconductors, that index less the one within the layers was 0.2 to 0.6 too high, so a large birefringence may be half the real one, and a small one many times too small or of the wrong sign.", "Coordinates of k are in the reciprocal axes of the conventional cell.", "The remaining notes are on the crystal's structure and ground state.", "The gap in r²SCAN+rVV10 is typically 20 to 30% too narrow, by our tests."], "caution": "The crystal's structure or ground state is in some doubt; see the notes after the results.", "structure": {"cell": {"a": 17.894, "b": 4.121, "c": 6.495, "beta": 94.86}, "sites": [["Sr", "4i", 0.2469, 0, 0.249], ["As", "4i", 0.093, 0, 0.7891], ["As", "4i", 0.4069, 0, 0.5669], ["O", "4i", 0.1007, 0, 0.5106], ["O", "4i", 0.1853, 0, 0.8927], ["O", "4i", 0.3139, 0, 0.6198], ["O", "4i", 0.3963, 0, 0.2854]], "relaxed_in": "r²SCAN+rVV10", "starting_structure": "a guess, made by putting other elements into another crystal's structure, and relaxing or resizing it with learned potentials"}, "values": {"refractive_index_at_long_wavelengths": 1.89, "electronic_permittivity": 3.57, "refractive_index_at_589_nm": 1.94, "refractive_index_at_589_nm_by_polarisation": {"along a": 1.83, "perpendicular to the ab plane": 1.87, "along b": 2.1}, "birefringence_at_long_wavelengths": 0.23, "birefringence_at_589_nm": 0.264, "abbe_number": 27, "onset_of_direct_absorption_at_1_per_μm_eV": 5.01, "onset_above_band_gap_eV": 0.06, "onset_of_direct_absorption_at_10_per_μm_eV": 5.05, "direct_absorption_at_589_nm_per_μm": 0, "efficiency_of_an_ideal_solar_cell_0.5_μm_thick_by_direct_absorption_percent": 0.0}, "ground_state": {"method": "r²SCAN+rVV10", "program": "dft", "energy_above_hull_meV_per_atom": 65, "magnetic_order": "none"}, "notes_on_the_results": {"notes": ["Every transition is moved up by 0.88 eV, which makes the least direct gap 5.01 eV, as in HSE06. The band gap in HSE06 is 4.94 eV, and without phonons nothing is absorbed between the two.", "The transition across r²SCAN+rVV10's least direct gap, at a point near k = (1.05, 0.34, −0.48), is weak: its Kane energy 2|p|²/m is 0.29 eV, as a mean over polarisations. The first transition at that point whose mean Kane energy is 1 eV or more lies 0.04 eV higher. But absorption is strong just above that gap, so the transition across the least direct gap doesn't describe the edge.", "Some polarisation reaches 1 per μm at 5.01 eV, and at 5.10 eV all of them do, a spread of 0.09 eV. The first polarisation lies along b and the last perpendicular to the ab plane, 90° apart.", "Up to 12 eV, the mean ε₂, smoothed by 0.1 eV, has peaks of 3.9 at 5.4 eV, 4.1 at 6.9 eV, 3.7 at 8.0 eV and 3.6 at 10.3 eV.", "The onsets share the error of HSE06's gap. In our tests on crystals other than halides to which it gave 4 to 6 eV, HSE06 missed 14 measured band gaps by 0.4 eV on average, nearly always too narrow, and 28 edges of absorption by as much, either way.", "The remaining notes are on the crystal's structure and ground state.", "Another structure of this formula, one built by analogy with a form of SrBi₂O₄, in space group C2, lies 52 meV per atom below the crystal."]}, "run_times": {"this_property": ["HSE06 single point with band energies (14 atoms, 25 k-points, bands at 9 k-points): 14 s on 16 vCPUs (AMD EPYC).", "r²SCAN+rVV10 single point with independent-particle optics (14 atoms, 80 k-points, 40-point k-mesh for the optics, 123 bands, k·p interpolation between the k-points): 65 s on 4 vCPUs (AMD EPYC).", "r²SCAN+rVV10 single point with independent-particle optics (14 atoms, 80 k-points, 1 k-point for the optics, 37 empty bands): 35 s on 4 vCPUs (AMD EPYC).", "Together these used 10 vCPU-minutes."]}}